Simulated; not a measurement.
{"formula": "MnPF", "space_group": "P-1", "property": "band gap", "method": {"name": "HSE06, without phonons or spin–orbit coupling", "program": "dft", "known_error": "In our tests on 44 magnetic insulators of 3d metals, HSE06 missed the measured gap, mostly an edge of absorption, by 0.7 eV on average, and was usually too wide."}, "notes": ["HSE06's band edges were sought on its k-mesh, at points where the ground state's bands lie at or near their edges, and where its own levels pointed to a narrower gap. So a place that symmetry doesn't fix is usually taken from those bands, and is only rough.", "HSE06 can hold up moments and open a false gap in a compound that is really a metal, as many with one d electron or a mixed valence are.", "Coordinates of k are in the reciprocal axes of the conventional cell.", "The remaining notes are on the crystal's structure and ground state.", "r²SCAN can choose the wrong magnetic order, or give one to a crystal that really has none."], "structure": {"cell": {"a": 3.79, "b": 4.452, "c": 6.075, "alpha": 101.01, "beta": 99.12, "gamma": 103.18}, "sites": [["Mn", "2i", 0.1751, 0.4382, 0.257], ["P", "2i", 0.2696, 0.9274, 0.0821], ["F", "2i", 0.2434, 0.3949, 0.6047]], "relaxed_in": "r²SCAN", "starting_structure": "a calculated one from the Alexandria database"}, "values": {"band_gap_eV": 0.52, "gap_type": "indirect", "valence_top_at": "near k = (0.19, 0.17, −0.44)", "conduction_bottom_at": "Γ", "least_direct_gap_eV": 1.15, "least_direct_gap_at": "near k = (0.1, 0.07, −0.24)"}, "ground_state": {"method": "r²SCAN", "program": "dft", "energy_above_hull_meV_per_atom": 202, "band_gap_eV": 0.23, "magnetic_order": "antiferromagnetic"}, "run_times": {"this_property": ["HSE06 single point with band energies, 2 runs (6 atoms, 72 k-points, bands at 3 k-points, spin-polarised): 21 to 28 s each on 16 vCPUs (AMD EPYC).", "PBEsol+U single point, 2 runs (6 atoms, 30 k-points, spin-polarised): 5 to 6 s each on 4 vCPUs (AMD EPYC).", "PBEsol+U search for the lowest filling of the orbitals (6 atoms, 30 k-points, spin-polarised, light settings): 9 s on 4 vCPUs (AMD EPYC).", "Together these used 14 vCPU-minutes."]}}